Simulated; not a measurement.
{"formula": "EuSnI4", "space_group": "P2/m", "property": "electric field gradients and quadrupole couplings", "method": {"name": "r²SCAN+rVV10", "program": "dft", "known_error": "In our tests on 74 crystals, none a known magnet or with a U, 83 quadrupole couplings lay typically 10% from the measured ones, but small ones can be far off, and in four salts with nearly degenerate d orbitals Fe's Mössbauer splittings were mostly 1.6 to 3 times too large."}, "notes": ["The gradients are for atoms at rest. Vzz is the tensor's principal value of largest size. A coupling is the size of eQVzz/h, for the isotope's tabulated quadrupole moment Q (Stone, IAEA, INDC(NDS)-0833, 2021). A site's number counts its element's sites in the structure's order.", "Spin–orbit coupling is left out, which can move the gradients at and beside Eu, Sn and I. In our tests it moved some heavy elements' by next to nothing, and Bi's in Bi₂Se₃ by over half.", "We haven't compared a gradient at Eu with measurement, so the known error doesn't cover it.", "The gradients are those of the magnetic state, whose order, uneven filling of the orbitals or slight distortion can give a site a gradient or an asymmetry that the structure's symmetry forbids. Where it makes a site's atoms differ, the largest is given. An NQR line leaves out the hyperfine field of that order, which would split it.", "The remaining notes are on the crystal's structure and ground state.", "r²SCAN can make the volume of a compound of divalent Eu 5% too small.", "r²SCAN puts europium's filled 4f states too high, so the real gap may be much wider than r²SCAN's.", "With spin–orbit coupling a gap in r²SCAN+rVV10 is usually too narrow, so it needn't be nearer the real one than the gap without.", "r²SCAN+rVV10 can choose the wrong magnetic order, or give one to a crystal that really has none."], "caution": "Some of these results are doubtful; see the notes after them.", "structure": {"cell": {"a": 6.978, "b": 4.557, "c": 7.949, "beta": 90.3}, "sites": [["Eu", "1a", 0, 0, 0], ["Sn", "1f", 0, 0.5, 0.5], ["I", "2m", 0.26, 0, 0.337], ["I", "2n", 0.2631, 0.5, 0.8296]], "relaxed_in": "r²SCAN+rVV10", "starting_structure": "a calculated one from the Alexandria database"}, "values": {"sites": {"Eu": {"Vzz_1e21_V_per_m2": -1.21, "asymmetry": 0.87, "isotope": "151Eu", "quadrupole_coupling_size_MHz": 26.5, "highest_NQR_line_MHz": 7.16}, "Sn": {"Vzz_1e21_V_per_m2": 0.62, "asymmetry": 0.83}, "I1": {"Vzz_1e21_V_per_m2": -14.3, "asymmetry": 0.11, "Vzz_axis": "towards a neighbouring Eu", "isotope": "127I", "quadrupole_coupling_size_MHz": 238, "highest_NQR_line_MHz": 71.2}, "I2": {"Vzz_1e21_V_per_m2": 14.1, "asymmetry": 0.05, "Vzz_axis": "towards a neighbouring Sn", "isotope": "127I", "quadrupole_coupling_size_MHz": 234, "highest_NQR_line_MHz": 70.1}}}, "ground_state": {"method": "r²SCAN+rVV10", "program": "dft", "energy_above_hull_meV_per_atom": 5, "magnetic_order": "ferromagnetic", "kind_of_order_is_decided_in_this_method": false}, "notes_on_the_results": {"notes": ["By Löwdin's projections, I1's p orbital along the axis of Vzz holds 1.83 electrons, and the two across it 1.71 each on average; I2's p orbital along the axis of Vzz holds 1.68 electrons, and the two across it 1.80 each on average. These counts move charge from anions to cations, so they compare only between sites with like neighbours, and to about 0.03 electron. In our tests an imbalance of under 0.2 electron followed the gradient poorly.", "Where the asymmetry is near 1, Vzz's sign and axis say little.", "The remaining notes are on the crystal's structure and ground state.", "The magnetic order is undecided, since the lowest states are too close to rank with confidence."]}, "run_times": {"this_property": ["r²SCAN+rVV10 single point with electric field gradients (6 atoms, 144 k-points, spin-polarised): 30 s on 16 vCPUs (Intel Xeon).", "r²SCAN+rVV10 single point (6 atoms, 144 k-points, spin-polarised): 29 s on 16 vCPUs (AMD EPYC).", "Together these used 16 vCPU-minutes."]}}